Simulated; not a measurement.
{"formula": "Na2Mg(SeO4)2·2H2O", "space_group": "P-1", "property": "dielectric response", "method": {"name": "r²SCAN perturbation theory, at 0 K", "program": "dft"}, "notes": ["Harmonic stretches of bonds to H lie several per cent above the real ones.", "Any group that turns in the real crystal, and would add to the static permittivity, is held here in one orientation.", "The indices and the reflectance, at normal incidence, hold well below the gap and above the vibrations, and the polarisability is by Clausius and Mossotti's relation. A single permittivity is a mean over directions, and the single index and the reflectance follow from the mean electronic permittivity. The principal indices are listed lowest first, and the birefringence is their spread.", "Tensors have x along a and y in the plane of a and b, and a Born tensor is that of the atom at its site's listed position, with a row for each direction of the field. An element's sites are numbered in the structure's order.", "The listed frequencies are harmonic, at Γ and transverse, with each degenerate set given once. Stability away from Γ wasn't calculated.", "The remaining notes are on the crystal's structure and ground state.", "The gap in r²SCAN is typically 20 to 30% too narrow, by our tests."], "structure": {"cell": {"a": 5.533, "b": 5.918, "c": 7.191, "alpha": 108.45, "beta": 98.67, "gamma": 107.39}, "sites": [["Na", "2i", 0.3405, 0.7171, 0.2521], ["Mg", "1a", 0, 0, 0], ["H", "2i", 0.079, 0.1545, 0.7002], ["H", "2i", 0.1419, 0.1202, 0.3901], ["Se", "2i", 0.3331, 0.6662, 0.7594], ["O", "2i", 0.068, 0.9588, 0.2703], ["O", "2i", 0.0912, 0.6678, 0.8705], ["O", "2i", 0.2846, 0.3643, 0.6274], ["O", "2i", 0.3501, 0.8319, 0.6163], ["O", "2i", 0.3919, 0.2301, 0.058]], "relaxed_in": "r²SCAN", "starting_structure": "a calculated one from the Open Quantum Materials Database"}, "values": {"static_permittivity": 6.89, "electronic_permittivity": 2.55, "ionic_permittivity": 4.35, "refractive_index": 1.6, "principal_refractive_indices": [1.577, 1.587, 1.622], "birefringence": 0.045, "reflectance_below_the_gap": 0.053, "electronic_polarisability_Å3_per_formula_unit": 16.7, "static_permittivity_tensor": [[6.32, -0.25, -0.82], [-0.25, 7.23, 0.25], [-0.82, 0.25, 7.12]], "electronic_permittivity_tensor": [[2.5, 0.03, 0], [0.03, 2.59, 0.06], [0, 0.06, 2.55]], "born_charges_e": [{"site": "Na", "mean": 1.16, "tensor": [[1.13, 0.02, -0.01], [0.01, 1.21, -0.09], [-0.09, -0.12, 1.13]]}, {"site": "Mg", "mean": 2.22, "tensor": [[2.67, -0.07, -0.24], [0.07, 1.88, 0.02], [0.17, 0.42, 2.11]]}, {"site": "H1", "mean": 0.7, "tensor": [[0.53, 0.27, 0.01], [0.47, 1.24, -0.22], [0.07, -0.09, 0.34]]}, {"site": "H2", "mean": 0.68, "tensor": [[0.4, -0.02, 0.04], [0.01, 0.65, 0.48], [0.07, 0.43, 0.98]]}, {"site": "Se", "mean": 3.19, "tensor": [[3.16, 0.08, 0.13], [-0.13, 3.23, 0.34], [-0.04, 0.26, 3.17]]}, {"site": "O1", "mean": -1.25, "tensor": [[-1.01, -0.11, -0.04], [-0.28, -1.49, -0.05], [-0.12, -0.15, -1.24]]}, {"site": "O2", "mean": -1.4, "tensor": [[-1.85, -0.05, 0.45], [0.03, -1.12, -0.06], [0.4, -0.1, -1.24]]}, {"site": "O3", "mean": -1.49, "tensor": [[-1.02, 0, 0.08], [0.04, -2.03, -0.51], [0.14, -0.59, -1.44]]}, {"site": "O4", "mean": -1.25, "tensor": [[-0.96, -0.02, -0.03], [0.02, -1.52, 0.33], [0.03, 0.34, -1.29]]}, {"site": "O5", "mean": -1.44, "tensor": [[-1.72, -0.13, -0.51], [-0.18, -1.12, -0.22], [-0.54, -0.2, -1.49]]}], "infrared_active_frequencies_cm-1": [92, 116, 130, 158, 180, 199, 235, 255, 280, 283, 305, 344, 367, 407, 419, 443, 519, 659, 791, 827, 837, 859, 872, 925, 1646, 3299, 3432], "permittivity_that_each_adds": [0.72, 0.27, 0.67, 0.23, 0.24, 0.2, 0.03, 0.33, 0.21, 0.14, 0.25, 0.02, 0.06, 0.1, 0.14, 0.14, 0.03, 0.04, 0.18, 0.07, 0.15, 0.02, 0.01, 0.03, 0.01, 0.02, 0.03], "other_optical_frequencies_cm-1": [77, 89, 100, 131, 138, 147, 160, 201, 215, 255, 274, 348, 348, 380, 427, 440, 447, 651, 762, 804, 836, 850, 859, 919, 1725, 3281, 3421], "highest_polar_longitudinal_frequency_cm-1": 3490}, "ground_state": {"method": "r²SCAN", "program": "dft", "energy_above_hull_meV_per_atom": 0, "magnetic_order": "none"}, "notes_on_the_results": {"notes": ["Of the 4.35 that the ions add to the mean permittivity, 0.72 comes from the vibration at 92 cm⁻¹ (kinetic energy 47% Na and 45% O) and 0.67 from that at 130 cm⁻¹ (63% Na and 33% O). The polar vibrations' mean frequency, weighted by what each adds and taken over inverse squares, is 154 cm⁻¹.", "The lowest optical vibration's kinetic energy is 48% O, 39% Se and 12% Na, and the highest one's 94% H.", "The structure's symmetry forbids piezoelectricity."], "on_the_method": {"known_error": "In our tests against measurements, in r²SCAN, electronic permittivities of main-group and closed-shell compounds were typically 4% too high (65 crystals), and static ones under 20 were 4% off (85, mostly measured at room temperature), but no tested crystal was molecular or hydrogen-bonded."}}, "run_times": {"this_property": ["r²SCAN DFPT Γ-point phonons, permittivity and Born charges with their ground state (19 atoms, 48 k-points, further k-points of its own for the field's response): 28 s on 16 vCPUs (AMD EPYC)."]}}